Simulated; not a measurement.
{"title": "Infrared bands of the groups that end fluorinated rutile GeO₂(110), with 5.6 terminal F and 5.6 bridging F per nm²", "sort": "a face's ending", "surface": "fluorinated rutile GeO₂(110), with 5.6 terminal F and 5.6 bridging F per nm²", "series": [{"series": "faces that are ended with F", "what_changes": "the surface", "here": "fluorinated rutile GeO₂(110), with 5.6 terminal F and 5.6 bridging F per nm²"}], "method": {"structures": "The slab was cut from the bulk crystal, with 4 trilayers, of which the lowest 2 are held. Some of the top layer's O were each exchanged for two F, at places that were sought with the learned potential PET-MAD and ranked in r²SCAN+rVV10. Its back has the same ending, which is held too. Binding on this face changes with the number of layers. On the bare slab, split water is bound about 0.1 eV (7%) more weakly than with five or six. r²SCAN+rVV10 in our DFT code relaxed the slab. The periodic cell is 10.62 by 10.62 Å at 72°, with about 10 Å of vacuum along z. For this record each method relaxed all but the 78 held atoms again, in that same cell, by our quasi-Newton optimiser on VASP's forces, to 0.015 eV/Å unless a doubt says otherwise.", "dft": "Plane-wave PAW DFT in VASP 6.6.1, with a cutoff of 520 eV, the Γ point alone, Gaussian smearing of 0.01 eV, a dipole correction, and no spin unless a note says so. The slab's Ge has no semicore shells, but for some or all of the atoms that move. A value is r²SCAN+rVV10's unless it names another method.", "vibrations": "Each method's force constants are from central differences of its forces, at ±0.03 Å, or ±0.015 Å for an H on C, N, O, F or another H. Only the atoms whose positions are listed move: the top's ending groups, and usually the atoms that hold them. The others are held in place, and atoms that a translation of the slab relates share their constants.", "bands": "A band gathers nearby modes with one assignment, and gives their summed intensity and their mean wavenumber, weighted by the intensities of r²SCAN+rVV10's modes. Another method's modes, and those with every moving H replaced by D, are matched by overlap, and left out where that is poor. Modes under 300 cm⁻¹ aren't given, nor the slab's own, nor most that are dark because like groups move out of phase. A band's coupling is the kinetic energy that the held neighbours would have as free masses, as a share of its own. It's stated from 4%, where the band is less sure, and the band is left out from 8%, or from 30% for a ligand's own motion. Some that are given still lie among the slab's own phonons, and would mix with them.", "assignments": "Our code makes the assignments, by each bond's share of the potential energy and the bends' kinetic energies. Shares are rough for bends, and for bonds in a ring or a bridge, so a name with a share under half is unsure too. “On” lists a group's bonded neighbours, and a dash says nothing of a bond's order. Symmetric and antisymmetric compare a bridge's bonds to like atoms, and otherwise the like bonds of the atom that is named first. A force constant is the Cartesian one between the bond's two atoms, along the bond, and not a valence one.", "intensities": "An intensity is the usual double-harmonic one, per mole of cells, for only the named directions of the field. The normal one is from the slope of the whole cell's dipole, so it includes the slab's screening, and is that for a field in the vacuum. The in-plane one sums both directions, from PBEsol's Born charges by perturbation theory, with no dipole correction. These are rough on so few k-points, and what their sum misses zero by is taken off the slab's own heavy atoms."}, "known_errors": ["Against 27 measured bands of groups on oxides and nitrides, mostly as powders or films, r²SCAN+rVV10's wavenumbers (with anharmonicity for stretches of H, and otherwise harmonic) are a median 1.5% off, or 27 cm⁻¹, with 11 too high. 25 are within 6%, and the worst is 9% off. Of 24 differences of 20 cm⁻¹ or more between like bands, 19 have the right sign, and their median error is 60%. 2 more measured bands couldn't be matched with a calculated one. 1 hadn't finished, and couldn't turn the verdict. That missed our marks, which were a median of 2.5%, nine in ten within 6%, four signs in five, and differences to 50%.", "Intensities weren't checked on surfaces. In 21 measured bands of 8 small gases, r²SCAN+rVV10's are a median 18% off, and lie between 0.7 and 1.6 times the measured ones, which are themselves unsure by 10 to 20%.", "On 10 structures, letting one more shell of atoms move moved the bands above 1200 cm⁻¹ by a median of under 0.1% (at most 0.9%), and moved or split the lower ones by a median 0.7% (at most 7.4%). The former's intensities of over 10 km/mol changed by a median of under 1% (at most 87%).", "On 10 structures, a cutoff of 800 eV with finer grids (or on a metal a finer k-mesh and semicore shells) moved the bands above 1200 cm⁻¹ by a median 0.4% (at most 0.9%), and moved or split the lower ones by a median 0.2% (at most 2.1%). The former's intensities of over 10 km/mol changed by a median 3% (at most 25%).", "Wavenumbers are unscaled, and are for this one structure at rest, with its periodic images moving in phase. Overtones, Fermi resonances, line widths, temperature, other conformers and sites, and coupling to groups that are held are all left out."], "on_this_surface": {"moving_atoms": "Ge₁₂F₁₂", "modes_given": "12 of 72", "bands": [{"assignment": "Ge–F stretch of F on Ge", "at": "F151 F152 F153 F154 F155 F156", "modes": 6, "harmonic_per_cm": {"r²SCAN+rVV10": 747, "rev-vdW-DF2": 706, "PBEsol": 719}, "range_per_cm": [709, 747], "normal_intensity_km_per_mol": {"r²SCAN+rVV10": 200, "rev-vdW-DF2": 180, "PBEsol": 170}, "in_plane_intensity_km_per_mol": {"PBEsol": 0.0}, "bond_Å": {"r²SCAN+rVV10": 1.723, "rev-vdW-DF2": 1.737, "PBEsol": 1.726}, "force_constant_eV_per_Å2": 26.8}, {"assignment": "symmetric Ge–F stretch of F on two Ge", "at": "F145 F146 F147 F148 F149 F150", "modes": 6, "harmonic_per_cm": {"r²SCAN+rVV10": 541, "rev-vdW-DF2": 515, "PBEsol": 519}, "range_per_cm": [509, 541], "normal_intensity_km_per_mol": {"r²SCAN+rVV10": 74, "rev-vdW-DF2": 61, "PBEsol": 61}, "in_plane_intensity_km_per_mol": {"PBEsol": 0.0}, "bond_Å": {"r²SCAN+rVV10": 1.918, "rev-vdW-DF2": 1.939, "PBEsol": 1.929}, "force_constant_eV_per_Å2": 5.6}], "strongest_left_out_for_their_coupling": ["antisymmetric Ge–F stretch of F on two Ge"], "agreement": "rev-vdW-DF2's wavenumbers lie a mean 5.1% below r²SCAN+rVV10's. PBEsol's wavenumbers lie a mean 3.9% below r²SCAN+rVV10's.", "positions_Å": "Ge121 5.83 4.21 15.83; Ge122 -3.47 -2.51 15.83; Ge123 8.16 5.90 15.83; Ge124 -1.15 -0.83 15.83; Ge125 3.51 2.53 15.83; Ge126 1.18 0.85 15.83; Ge139 -0.49 -4.19 16.05; Ge140 4.16 -0.83 16.05; Ge141 6.49 0.85 16.05; Ge142 11.14 4.21 16.05; Ge143 1.84 -2.51 16.05; Ge144 8.81 2.53 16.05; F145 6.99 5.05 17.10; F146 9.32 6.74 17.10; F147 4.67 3.37 17.10; F148 -2.31 -1.67 17.10; F149 0.02 0.01 17.10; F150 2.34 1.69 17.10; F151 -0.49 -4.19 17.78; F152 4.16 -0.83 17.78; F153 6.49 0.85 17.78; F154 1.84 -2.51 17.78; F155 11.14 4.21 17.78; F156 8.81 2.53 17.78"}, "run_times": ["r²SCAN+rVV10 relaxation in VASP, after a rough warm-up in PBEsol, 2 runs (156 atoms): 820 to 8,159 s each on 32 vCPUs (AMD EPYC, Intel Xeon).", "r²SCAN+rVV10 force constants and dipole derivatives by finite differences in VASP, after a rough warm-up in PBEsol, 3 runs (156 atoms): 2,252 to 3,686 s each on 32 vCPUs (AMD EPYC, Intel Xeon).", "rev-vdW-DF2 relaxation in VASP, after a rough warm-up in PBEsol, 2 runs (156 atoms): 1,939 to 7,946 s each on 16 vCPUs (AMD EPYC, Intel Xeon).", "rev-vdW-DF2 force constants and dipole derivatives by finite differences in VASP, after a rough warm-up in PBEsol, 3 runs (156 atoms): 1,225 to 2,696 s each on 16 vCPUs (AMD EPYC, Intel Xeon).", "PBEsol relaxation in VASP, after a rough warm-up in PBEsol, 2 runs (156 atoms): 720 to 5,717 s each on 16 vCPUs (AMD EPYC, Intel Xeon).", "PBEsol force constants and dipole derivatives by finite differences in VASP, after a rough warm-up in PBEsol, 3 runs (156 atoms): 1,415 to 2,203 s each on 16 vCPUs (AMD EPYC).", "PBEsol Born charges by perturbation theory in VASP, after a rough warm-up in PBEsol (156 atoms): 5,586 s on 16 vCPUs (Intel Xeon)."]}